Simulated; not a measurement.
{"title": "Selective deposition: MoO₂Cl₂ [dichlorodioxomolybdenum] on a layer of the inhibitor aniline on W(110), with half a layer of O in threefold hollows (2×1)", "layer": {"each_molecule_binds_by": "aniline → C₆H₆N* + ½ H₂", "molecules_in_the_full_cell": 6, "molecules_per_nm2": 3.5, "note": "The layer is taken as given here, whether or not it would form and last at a process's temperature."}, "notation": "A star marks what is bound to the surface, and an inhibitor's group is written as its formula in square brackets.", "series": [{"series": "Selective deposition: MoO₂Cl₂ [dichlorodioxomolybdenum] on a layer of aniline on each surface", "what_changes": "the surface"}, {"series": "Selective deposition: each precursor on a layer of aniline on W(110), with half a layer of O in threefold hollows (2×1)", "what_changes": "the precursor"}, {"series": "Selective deposition: MoO₂Cl₂ [dichlorodioxomolybdenum] on a layer of each inhibitor on W(110), with half a layer of O in threefold hollows (2×1)", "what_changes": "the inhibitor"}], "method": {"slab": "The slab was cut from the bulk crystal, with 4 atomic layers. The lowest 2 are held at the bulk's places. Its pattern was then repeated in a wider cell. Learned potentials proposed the layer's packing. For this record DFT relaxed all but the 48 held atoms of the slab's 186 (W₉₆C₃₆H₃₆N₆O₁₂), in a periodic cell of 13.78 by 12.94 Å at 108° (1.70 nm²) that is 30 Å high. Those atoms and that height are the full layer's.", "dft": "Plane-wave PAW DFT, with a cutoff of 540 eV (around which the plane waves fade out), a 2×2 mesh of k-points shifted from Γ by 0.5 and 0.5 of a step, Gaussian smearing of 0.2 eV and a dipole correction. Each gas is one molecule in a box, at the same cutoff. Structures were converged on r²SCAN+rVV10's own forces, to 0.05 eV/Å, or at worst 0.1, unless a doubt says otherwise, by our optimiser, in which a learned potential only chooses the next point. Each energy is then a single point with a search for lower electronic states, magnetic ones included. The values in optB88-vdW and rev-vdW-DF2 are such single points on r²SCAN+rVV10's structures, and not those methods' own minima or saddles.", "search": "The structures were proposed by the potential PET-MAD (PET-MAD-S 1.6, learned from r²SCAN without spin), with D3(BJ) added. For binding, the whole precursor was dropped on the layer from up to 30 starts, and the lowest were briefly annealed with the layer. A reaction's own start counts as bound too, unless the potential's way in to it has a hump that would hinder it. A lower start behind such a hump is noted, or listed as a reaction if it binds by over 1.8 eV. Each search's energies count from the lowest, in DFT, of a few forms of the layer alone, among them any lower one that it had itself made. These reactions were searched, unless a note says otherwise: the sort that is fastest on the clean face and up to two others, at the roomiest places that the layer leaves, and the likeliest of a few sorts of attack on the inhibitor. For each, the precursor was lowered into the layer from up to 30 starts, held with its bonds half made, and annealed. The lowest structures were climbed to saddles, or scanned along those bonds. Where the top was low, the precursor was also drawn back out by stages, to look for a higher point on its way in. DFT then converged the best path's top and its products, but didn't follow the path between them. A saddle has a negative curvature in DFT along the reacting bonds, and may have soft unstable motions besides. Where none was reached, the top is a structure that springs held, without the springs' energy, which can lie above or below the true saddle. Where the way in has a top too, the values are for the one whose free energy at 500 K is estimated to be higher, and each rate takes whichever is higher by its own method and temperature. A second learned potential also annealed some of the best structures, and its structure is used where DFT found that clearly lower. A lower pose or path, or another reaction altogether, may exist.", "warnings": "The optimiser's points go through the program's interface for dynamics, which can warn of a trajectory's energy whenever the search jumps to an unrelated structure. A real change of electronic state at a given structure shows against its single point, and is then listed as a doubt.", "states": "All of these are r²SCAN+rVV10's, unless a key names another method. An atom's number is its place in the cell, and a bonded neighbour is any atom within about 1.3 times the sum of the covalent radii, which at a saddle can be a mere contact. Energies count from the surface before the step, with any arriving gas far away. Atoms' moments are Hirshfeld's. The dipole is the whole cell's, and is positive where its positive end is on top. The room above a site is the mean distance to the inhibitors' nearest heavy atom from points 1.5, 3 and 4.5 Å above it, each counted up to 6 Å. Positions are those of the precursor and the atoms that hold it, with the vacuum along +z.", "rates": "Rates are by transition-state theory, from each named method's energies on r²SCAN+rVV10's structures, with a value for each temperature. The spread is the range of the methods' logarithms. rev-vdW-DF2 and optB88-vdW are close kin, so their agreement shows little. Gases are ideal, with their translation, rigid rotation, symmetry number and spin. Vibrations from the clean face are r²SCAN+rVV10's harmonic ones for the same sort of state without the inhibitor, so they leave out any entropy that crowding takes. Estimated vibrations come from a rule of ours, which turns a gas's rigid motions into soft vibrations and is fitted to calculated ones, so their prefactors are only typical ones. On 919 calculated states, most of them outside that fit, it misses the free energy's thermal part by 12% on average (about 13-fold in a rate at 280 °C), and by far more with bulky ligands, so it's shifted to match a like calculated state where there is one. Every site is taken to cover 0.2 nm², to match the calculated one, to ignore its neighbours and to trap each molecule that strikes it while it's empty. Desorption follows from that by detailed balance. “At once” marks a constant over kT/h, about 10¹³ s⁻¹, where this theory fails and no spread is given. A reaction's rate is how fast an unreacted site is converted for good, if that were its only reaction. A product can fall back until its by-product leaves, or until a further step uses it up, which is assumed to take a second. Only the time that a site spends unreacted is counted, so a rate can exceed that step's. The rate includes the wait for a molecule, so it can't exceed the collisions, and methods that all reach that limit may still differ on the barrier. Tunnelling, other conformers and a weakly bound molecule's free gliding are left out, so the spread isn't the whole error. These are single steps on an ideal face, and not rates of growth. An unbonded top on the way in has a loose molecule's estimate, plus 0.14 eV at 500 K, which is the mean excess of six such tops' own vibrations on oxides."}, "known_errors": ["This method's transition states missed our check against measurements: r²SCAN+rVV10 put 18 of 19, mostly of small molecules on silicon and metals, lower against the gas than experiments do, and was off by 0.38 eV on average (76% of their mean size, or 3.7 decades in a rate at 250 °C), and rev-vdW-DF2 by 0.30 eV (59%). A second check judged r²SCAN+rVV10's mean errors by pass marks that we fixed beforehand. Its measurements are mostly of small molecules, and its desorptions mostly of weakly bound ones, near 200 K. The 55 free-energy barriers to desorption from metals were 22% off, mostly too high, which passes, but is no better than guessing one value for all (rev-vdW-DF2 was 30% off, mostly too low, and misses). Without Au and Ag r²SCAN+rVV10's error is 32%, which would miss. The 31 on bare oxides and graphite were 18% off, which passes (rev-vdW-DF2 was 29% off, and misses). The 20 prefactors of desorption were 1.5 decades off, mostly too high, which only just passes, but is no better than guessing one value for all. The 16 free-energy barriers to a first reaction on metals were 26% off, mostly too low, which misses (rev-vdW-DF2 was 26% off, mostly too low, and misses). The 14 free-energy barriers to a layer's decomposition on metals were 51% off, mostly too high, which misses, and is no better than guessing one value for all (rev-vdW-DF2 was 50% off, and misses). The worst was four times too high, in a perfect layer that left its fragments no free site, and 3 more layers gave no value. The 10 chances that a precursor reacts at a collision were 4.2 decades off, too high in 8, which misses, and is no better than guessing one value for all (rev-vdW-DF2 was 4.0 decades off, too high in 8, and misses). About half of those references are our estimates from the dose that saturates a face, whereas the calculation is for its best site. The 12 chances that H₂ or CH₄ reacts at a collision with a metal were 1.6 decades off, too high in 12, which passes (rev-vdW-DF2 was 1.0 decades off, too high in 10, and passes). The 43 full layers' densities were 27% off, which misses. On metals the outcome was right for 42 of 43 molecules that react on heating, and 18 of 27 that leave whole, which misses. Another 5 of its slowest cases hadn't ended. No rate was checked for a precursor of Mo, Ru or Hf, on a native oxide, or for any precursor on a layer.", "The layer is one packing in a small periodic cell, on an ideal slab, and a missing molecule repeats in every cell. A real layer has a range of gaps, and boundaries and dirt, and can spread aside to make room. A co-reactant can also change it, as by hydrolysing a silane's remaining ligands. So these numbers don't say whether a real film grows. No barrier in a layer has been checked against a measurement.", "Forty cases on layers were searched again, from another seed and with twice the effort. In r²SCAN+rVV10, 76 bound states moved by 0.06 eV on average (5% of the binding), and three were lower by 0.2 to 0.9 eV. 126 reactions' tops moved by 0.15 eV (13% of their mean distance from the gas's level): 12 were lower by 0.2 to 1.3 eV, and 14 higher by 0.2 to 1.0. So the fastest rate at 250 °C moved over a hundredfold on 17 of 75 faces. Both searches share their potentials and their rules for sites, and can miss the same path.", "Outside the rates, energies are electronic ones, extrapolated to no smearing, with no zero-point, thermal or entropy terms and no spin–orbit coupling. They hold for this slab and coverage, and the slab's size wasn't varied for this case.", "These are calculated steps on ideal slabs, and no forecast of whether or where a film grows, even where the methods agree. A rule that we built on such steps called 22 of 50 published cases of selective deposition rightly (44%), where always saying “no selectivity” gets 25."], "on_the_full_layer": {"the_layer_alone": {"room_above_the_roomiest_site_Å": 2.3, "work_function_eV": 3.99, "dipole_e_Å": 1.04}, "binding": {"value": {"quantity": "adsorption energy of the whole precursor, which is negative where it binds", "eV": {"r²SCAN+rVV10": -0.42, "optB88-vdW": -0.46, "rev-vdW-DF2": -0.33}, "agreement": "The slab's 3 methods with dispersion agree on the sign, and span 0.13 eV, or 31% of r²SCAN+rVV10's value."}, "held_by": "no bond or hydrogen bond, going by distances", "shortest_distances_Å": {"its Mo to an inhibitor's H": 3.18}, "height_of_its_Mo_above_the_undisturbed_layer's_highest_heavy_atom_Å": 2.7, "bader_charge_of_the_bound_molecule_e": -0.21}, "reactions": [{"sort": "scission of its Mo–Cl bond", "equation": "MoO₂Cl₂ → MoO₂Cl* + Cl*"}, {"sort": "scission of its Mo–O bond", "equation": "MoO₂Cl₂ → MoOCl₂* + O*"}, {"sort": "an attack at the N that anchors the inhibitor, with a ligand going to the face's W", "equation": "[C₆H₆N]* + MoO₂Cl₂ → Cl* + [C₆H₆N]MoO₂Cl"}], "rates": {"celsius": [250, 400, 550], "gas_pressure_Pa": 10, "log10_collisions_with_a_site_per_second": [4.2, 4.2, 4.1], "the_whole_molecule": {"vibrations": "estimated", "entropy_of_adsorption_J_per_mol_K_at_400_C_and_1_bar": -163, "desorption": {"log10_rate_constant_per_second": {"r²SCAN+rVV10": ["at once", "at once", "at once"], "rev-vdW-DF2": ["at once", "at once", "at once"], "optB88-vdW": ["at once", "at once", "at once"]}}, "log10_share_of_sites_taken_if_it_did_not_react": {"r²SCAN+rVV10": [-9.6, -10.2, -10.6], "rev-vdW-DF2": [-10.4, -10.9, -11.1], "optB88-vdW": [-9.1, -9.9, -10.4], "spread": [1.3, 1.0, 0.7]}}, "reactions": [{"equation": "MoO₂Cl₂ → MoO₂Cl* + Cl*"}, {"equation": "MoO₂Cl₂ → MoOCl₂* + O*"}, {"equation": "[C₆H₆N]* + MoO₂Cl₂ → Cl* + [C₆H₆N]MoO₂Cl, where the inhibitor's group is in square brackets", "vibrations": "estimated", "over_its_transition_state_from_the_bound_molecule": {"log10_prefactor_per_second_at_400_C": 11.8, "arrhenius_activation_energy_eV_at_400_C": {"r²SCAN+rVV10": 1.45, "rev-vdW-DF2": 1.71, "optB88-vdW": 1.7}, "log10_rate_constant_per_second": {"r²SCAN+rVV10": [-2.2, 0.9, 2.9], "rev-vdW-DF2": [-4.7, -1.0, 1.3], "optB88-vdW": [-4.6, -0.9, 1.4], "spread": [2.5, 1.9, 1.6]}}, "log10_reverse_rate_constant_per_second": {"r²SCAN+rVV10": [3.2, 5.4, 6.8], "rev-vdW-DF2": [2.0, 4.5, 6.1], "optB88-vdW": [1.8, 4.3, 5.9], "spread": [1.4, 1.1, 0.9]}, "log10_chance_that_a_colliding_molecule_reacts_before_it_leaves": {"r²SCAN+rVV10": [-16.0, -13.5, -11.9], "rev-vdW-DF2": [-19.2, -16.0, -13.9], "optB88-vdW": [-17.9, -15.0, -13.1], "spread": [3.2, 2.5, 2.0]}, "log10_rate_per_site_per_second_if_it_were_the_only_reaction": {"r²SCAN+rVV10": [-11.8, -9.4, -7.8], "rev-vdW-DF2": [-15.0, -11.9, -9.8], "optB88-vdW": [-13.7, -10.8, -9.0], "spread": [3.2, 2.5, 2.0]}}]}}, "on_the_layer_with_one_molecule_missing": {"the_layer_alone": {"room_above_the_roomiest_site_Å": 3.4, "work_function_eV": 4.06, "dipole_e_Å": 0.98}, "binding": {"value": {"quantity": "adsorption energy of the whole precursor, which is negative where it binds", "eV": {"r²SCAN+rVV10": -2.7, "optB88-vdW": -2.31, "rev-vdW-DF2": -2.13}, "agreement": "The slab's 3 methods with dispersion agree on the sign, and span 0.57 eV, or 21% of r²SCAN+rVV10's value."}, "held_by": "bonding of its O to the face's W, bonding of its Mo to the face's W and bonding of its Mo to the face's O", "shortest_distances_Å": {"its O to the face's W": 2.04}, "height_of_its_Mo_above_the_undisturbed_layer's_highest_heavy_atom_Å": -2.4, "bader_charge_of_the_bound_molecule_e": -1.06}, "reactions": [{"sort": "scission of its Mo–Cl bond", "equation": "MoO₂Cl₂ → MoO₂Cl* + Cl*", "outcome": "DFT converged a saddle. On the way in between the inhibitors, the potential found no hump that lay above both its own top of the reaction and a level 1.1 eV under the gas.", "doubts": ["Some of these results are doubtful; see the notes after them."], "values": [{"quantity": "energy of the saddle, from the layer and the gas apart", "eV": {"r²SCAN+rVV10": -2.14, "optB88-vdW": -1.78, "rev-vdW-DF2": -1.68}, "agreement": "The slab's 3 methods with dispersion agree on the sign, and span 0.46 eV, or 21% of r²SCAN+rVV10's value."}, {"quantity": "barrier, from the bound precursor to the saddle", "eV": {"r²SCAN+rVV10": 0.56, "optB88-vdW": 0.54, "rev-vdW-DF2": 0.46}, "agreement": "The slab's 3 methods with dispersion span 0.10 eV, or 18% of r²SCAN+rVV10's value."}, {"quantity": "that top less the same reaction's on the clean face, each from its own reactants apart, in its own cell and at its own best site, which needn't be the same one", "eV": {"r²SCAN+rVV10": 0.12, "optB88-vdW": 0.02, "rev-vdW-DF2": 0.08}, "agreement": "The slab's 3 methods with dispersion agree on the sign, and span 0.10 eV, or 83% of r²SCAN+rVV10's value."}, {"quantity": "reaction energy with all the products on the surface, from the layer and the gas apart", "eV": {"r²SCAN+rVV10": -2.34, "optB88-vdW": -1.94, "rev-vdW-DF2": -1.89}, "agreement": "The slab's 3 methods with dispersion agree on the sign, and span 0.45 eV, or 19% of r²SCAN+rVV10's value."}], "states": [{"state": "the reaction's top", "energy_eV": -2.14, "lengths_Å": {"Mo174–Cl177": 2.56, "Mo174–W73": 2.85, "Cl177–W73": 2.73}, "height_of_its_Mo_above_the_undisturbed_layer's_highest_heavy_atom_Å": -2.7, "bonded_neighbours_Å": {"W73": "O97 2.08, 10 W at 2.67 to 3.32, Cl177 2.73, Mo174 2.85", "Mo174": "O176 1.66, O175 1.97, Cl178 2.32, Cl177 2.56, W73 2.85, W75 2.95, W86 3.15", "Cl177": "Mo174 2.56, W73 2.73, W77 2.98"}, "bader_charges_e": {"W73": 0.5, "Mo174": 1.88, "Cl177": -0.59}, "moments_muB": {"cell": 0.74, "W73": -0.02, "Mo174": 0.59, "Cl177": 0.03}, "work_function_eV": 4.39, "dipole_e_Å": 0.66}, {"state": "the products on the surface", "energy_eV": -2.34, "lengths_Å": {"Mo174–Cl177": 3.52, "Mo174–W73": 3.11, "Cl177–W73": 2.98}, "height_of_its_Mo_above_the_undisturbed_layer's_highest_heavy_atom_Å": -2.8, "bonded_neighbours_Å": {"W73": "O97 2.04, 10 W at 2.65 to 3.28, Mo174 3.11", "Mo174": "O176 1.66, O175 1.93, O98 2.50, Cl178 2.32, W86 2.84, W75 2.94, W73 3.11, W88 3.27", "Cl177": "W77 2.51, W94 2.59"}, "bader_charges_e": {"W73": 0.58, "Mo174": 1.77, "Cl177": -0.57}, "moments_muB": {"cell": 0.44, "W73": 0.02, "Mo174": 0.35, "Cl177": 0.0}, "work_function_eV": 4.37, "dipole_e_Å": 0.69}], "notes_on_the_results": {"doubts": ["Its saddle wasn't followed down to the reactants and the products."]}}, {"sort": "the reaction of a pose as DFT relaxed it", "equation": "MoO₂Cl₂ → its products* (Mo–O parted)", "outcome": "A pose that the learned potential had reached from the gas, with springs keeping the precursor whole, reacted as DFT relaxed it. No barrier before that pose was searched for.", "values": [{"quantity": "reaction energy with all the products on the surface, from the layer and the gas apart", "eV": {"r²SCAN+rVV10": -2.4, "optB88-vdW": -2.09, "rev-vdW-DF2": -1.96}, "agreement": "The slab's 3 methods with dispersion agree on the sign, and span 0.44 eV, or 18% of r²SCAN+rVV10's value."}], "states": [{"state": "the products on the surface", "energy_eV": -2.4, "height_of_its_Mo_above_the_undisturbed_layer's_highest_heavy_atom_Å": -2.6, "bonded_neighbours_Å": {"Mo174": "O176 1.66, O106 2.14, Cl178 2.30, Cl177 2.33, W94 2.82, W73 3.29, W86 3.32"}, "bader_charges_e": {"Mo174": 1.89}, "moments_muB": {"cell": 0.39, "Mo174": 0.34}, "work_function_eV": 4.53, "dipole_e_Å": 0.53}], "positions_Å": {"the products on the surface": "W73 13.36 8.23 12.66; W75 11.45 10.29 12.72; W86 10.86 7.20 12.68; W94 12.71 5.14 12.71; O106 11.20 5.56 14.01; Mo174 12.74 6.32 15.27; O175 11.85 8.57 13.94; O176 13.46 5.00 15.97; Cl177 10.90 6.77 16.62; Cl178 14.01 7.91 16.34"}}], "not_searched": ["No further reaction was searched, since in the learned potential the precursor reacts freely with the face itself."], "rates": {"celsius": [250, 400, 550], "gas_pressure_Pa": 10, "log10_collisions_with_a_site_per_second": [4.2, 4.2, 4.1], "the_whole_molecule": {"vibrations": "estimated", "entropy_of_adsorption_J_per_mol_K_at_400_C_and_1_bar": -198, "desorption": {"log10_prefactor_per_second_at_400_C": 18.3, "arrhenius_activation_energy_eV_at_400_C": {"r²SCAN+rVV10": 2.63, "rev-vdW-DF2": 2.06, "optB88-vdW": 2.24}, "log10_rate_constant_per_second": {"r²SCAN+rVV10": [-7.1, -1.4, 2.2], "rev-vdW-DF2": [-1.6, 2.8, 5.6], "optB88-vdW": [-3.3, 1.5, 4.5], "spread": [5.5, 4.2, 3.4]}}, "log10_share_of_sites_taken_if_it_did_not_react": {"r²SCAN+rVV10": [0.0, 0.0, 0.0], "rev-vdW-DF2": [0.0, 0.0, -1.5], "optB88-vdW": [0.0, 0.0, -0.6], "spread": [0.0, 0.0, 1.5]}}, "reactions": [{"equation": "MoO₂Cl₂ → MoO₂Cl* + Cl*", "note": "By r²SCAN+rVV10 at 250 °C its product mostly falls back, so its rate rests on the assumed further step, and would be higher if that is quicker.", "vibrations": "from the clean face and estimated", "over_its_transition_state_from_the_bound_molecule": {"log10_prefactor_per_second_at_400_C": 13.2, "log10_rate_constant_per_second": {"r²SCAN+rVV10": [7.3, 8.6, 9.4], "rev-vdW-DF2": [8.3, 9.4, 10.1], "optB88-vdW": [7.5, 8.8, 9.6], "spread": [1.0, 0.8, 0.7]}}, "log10_rate_per_site_per_second_if_it_were_the_only_reaction": {"r²SCAN+rVV10": [-3.7, -2.8, -2.2], "rev-vdW-DF2": [-2.6, -1.9, -3.0], "optB88-vdW": [-3.8, -2.8, -2.8], "spread": [1.2, 0.9, 0.8]}}, {"equation": "MoO₂Cl₂ → its products* (Mo–O parted)", "note": "No barrier was found on the path to its product. By r²SCAN+rVV10 at 250 °C its product mostly falls back, so its rate rests on the assumed further step, and would be higher if that is quicker.", "vibrations": "estimated", "log10_rate_of_first_reaching_its_product_per_site_per_second": {"r²SCAN+rVV10": [4.2, 4.2, 4.1], "rev-vdW-DF2": [4.2, 4.2, 4.1], "optB88-vdW": [4.2, 4.2, 4.1], "spread": [0.0, 0.0, 0.0]}, "log10_rate_per_site_per_second_if_it_were_the_only_reaction": {"r²SCAN+rVV10": [-3.1, -2.3, -1.8], "rev-vdW-DF2": [-1.9, -1.4, -2.6], "optB88-vdW": [-2.4, -1.8, -1.9], "spread": [1.2, 0.9, 0.8]}}]}}, "run_times": ["annealing of the layer with the learned potential PET-MAD and D3(BJ), 2 runs (173 to 186 atoms): 436 to 450 s each on 16 vCPUs (AMD EPYC).", "search for the precursor's poses on the layer with the learned potential PET-MAD and D3(BJ), 2 runs (178 to 191 atoms): 964 to 1,147 s each on 16 vCPUs (AMD EPYC).", "search for the precursor's reaction in the layer with the learned potential PET-MAD and D3(BJ), 4 runs (178 to 191 atoms): 2,078 to 4,417 s each on 16 vCPUs (AMD EPYC).", "r²SCAN+rVV10 relaxation of a molecule in the DFT code, with the learned potential PET-MAD choosing the steps (5 atoms): 22 s on 8 vCPUs (AMD EPYC).", "r²SCAN+rVV10 single point of a molecule in the DFT code, with a search for lower electronic states (5 atoms): 33 s on 8 vCPUs (AMD EPYC).", "r²SCAN+rVV10 relaxation, with the learned potential PET-MAD choosing the steps, 13 runs (173 to 191 atoms): 233 to 1,484 s each on 16 vCPUs (AMD EPYC, Intel Xeon).", "anneals by molecular dynamics, and relaxations with a learned potential, and not DFT, 5 runs (178 to 191 atoms): 69 to 231 s each on one shared H100.", "r²SCAN+rVV10 single point, with a search for lower electronic states, 14 runs (173 to 191 atoms): 1,202 to 5,369 s each on 16 vCPUs (AMD EPYC, Intel Xeon).", "r²SCAN+rVV10 held relaxation, with the learned potential PET-MAD choosing the steps, 2 runs (191 atoms): 356 to 447 s each on 16 vCPUs (AMD EPYC, Intel Xeon).", "a run of the DFT code that needed more memory, 2 runs (174 to 191 atoms): 898 to 956 s each on 16 vCPUs (AMD EPYC, Intel Xeon).", "r²SCAN+rVV10 single point, with a search for lower electronic states, 4 runs (178 to 191 atoms): 404 to 780 s each on 32 vCPUs (AMD EPYC).", "r²SCAN+rVV10 held relaxation, with the learned potential PET-MAD choosing the steps (191 atoms): 741 s on 32 vCPUs (AMD EPYC).", "r²SCAN+rVV10 search for a saddle in the DFT code, with the learned potential PET-MAD choosing the steps, 4 runs (178 to 191 atoms): 755 to 2,695 s each on 16 vCPUs (AMD EPYC, Intel Xeon).", "r²SCAN+rVV10 relaxation of a molecule in the DFT code, with the learned potential PET-MAD choosing the steps (17 atoms): 107 s on 16 vCPUs (Intel Xeon).", "r²SCAN+rVV10 single point of a molecule in the DFT code, with a search for lower electronic states (17 atoms): 70 s on 16 vCPUs (AMD EPYC).", "rev-vdW-DF2 single point, with a search for lower electronic states, 9 runs (173 to 191 atoms): 622 to 2,304 s each on 16 vCPUs (AMD EPYC, Intel Xeon).", "optB88-vdW single point, with a search for lower electronic states, 8 runs (173 to 191 atoms): 650 to 2,530 s each on 16 vCPUs (AMD EPYC, Intel Xeon).", "rev-vdW-DF2 single point of a molecule in the DFT code, with a search for lower electronic states (5 atoms): 16 s on 8 vCPUs (AMD EPYC).", "optB88-vdW single point of a molecule in the DFT code, with a search for lower electronic states (5 atoms): 15 s on 8 vCPUs (AMD EPYC).", "rev-vdW-DF2 single point, with a search for lower electronic states, 6 runs (178 to 191 atoms): 253 to 391 s each on 32 vCPUs (AMD EPYC, Intel Xeon).", "optB88-vdW single point, with a search for lower electronic states, 7 runs (174 to 191 atoms): 226 to 945 s each on 32 vCPUs (AMD EPYC, Intel Xeon).", "rev-vdW-DF2 single point of a molecule in the DFT code, with a search for lower electronic states (17 atoms): 23 s on 16 vCPUs (AMD EPYC).", "optB88-vdW single point of a molecule in the DFT code, with a search for lower electronic states (17 atoms): 68 s on 16 vCPUs (Intel Xeon).", "r²SCAN+rVV10 relaxation, with the learned potential PET-MAD choosing the steps (178 atoms): 413 s on 32 vCPUs (AMD EPYC).", "r²SCAN+rVV10 search for a saddle in the DFT code, with the learned potential PET-MAD choosing the steps (178 atoms): 883 s on 32 vCPUs (AMD EPYC)."]}